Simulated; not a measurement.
{"formula": "MnF2", "space_group": "P4_2/mnm", "property": "phonon spectrum", "method": {"name": "harmonic phonons by finite displacements in r²SCAN+U", "program": "The DFT code for the forces and phonopy 4.13 for the interpolation, with our own scripts for the force constants and sums", "known_error": "In our tests of r²SCAN on magnetic insulators, mostly with a U, the highest optical frequency at Γ, without any longitudinal shift, was typically 1% from the measured one and at worst 35% (17 crystals), and the entropy, which lacks the spins' part, up to 22% too low (4)."}, "notes": ["The force constants are from frozen waves at 10 distinct wavevectors, on a superlattice that is at least 13 Å across.", "The LO–TO splitting is from Born charges and ε∞ found by perturbation theory with PBEsol+U, on the crystal as relaxed in PBEsol+U, with a U of 3.9 eV on Mn, so the longitudinal modes and the highest frequency are less sure than the rest.", "The optical frequencies at Γ are without the shift of the longitudinal modes.", "The sums over the modes are given whether or not the crystal survives to each temperature, and leave out anharmonicity, thermal expansion and the spins' part.", "An instability between the calculated wavevectors could be missed, as could a weak one to a uniform strain.", "The Debye temperature is that of a Debye spectrum with the same mean frequency, and can lie far from the usual one, which rests on the sound waves.", "The dispersion's lines are in the reciprocal axes of the conventional cell, and run from Γ up to the wave that doubles the primitive cell. A point with * is interpolated, which is least sure for the lowest branches, and can make a real mode imaginary. At ζ = 0 the longitudinal modes have their shift for that direction.", "The remaining notes are on the crystal's structure and ground state.", "In our tests on five chlorides and bromides, the gap in r²SCAN with a U was up to 1.5 eV too narrow. We have tested no fluoride, whose gap may be several eV too narrow.", "r²SCAN+U can choose the wrong magnetic order, or give one to a crystal that really has none."], "values": {"has_imaginary_modes": false, "highest_frequency_cm-1": 488, "optical_frequencies_at_gamma_cm-1": [51, 118, 152, 152, 218, 238, 238, 255, 255, 286, 324, 334, 358, 358, 475], "highest_longitudinal_frequency_at_gamma_cm-1": 487, "frequencies_at_zone_boundary_cm-1": {"M": [55, 55, 86, 86, 135, 135, 151, 151, 240, 240, 300, 300, 305, 305, 359, 359, 444, 444], "A": [57, 57, 128, 128, 176, 176, 179, 179, 251, 251, 302, 302, 309, 309, 341, 341, 435, 435], "X": [84, 84, 97, 97, 152, 152, 176, 176, 237, 237, 240, 240, 307, 307, 346, 346, 483, 483], "R": [89, 89, 143, 143, 148, 148, 149, 149, 268, 268, 284, 284, 316, 316, 394, 394, 410, 410], "Z": [106, 106, 149, 149, 151, 151, 162, 162, 260, 260, 298, 298, 332, 332, 341, 341, 433, 433]}, "dispersion_cm-1": {"(ζ, 0, 0)": {"ζ = 0": [0, 0, 0, 51, 118, 152, 197, 218, 238, 238, 255, 257, 286, 324, 334, 358, 475, 487], "ζ = 1/8*": [24, 36, 44, 58, 116, 152, 198, 211, 238, 238, 253, 255, 288, 323, 335, 356, 475, 487], "ζ = 1/4*": [46, 69, 72, 87, 110, 154, 196, 198, 237, 237, 243, 254, 293, 320, 338, 353, 478, 485], "ζ = 3/8*": [66, 88, 92, 99, 122, 161, 176, 192, 237, 237, 237, 248, 300, 314, 342, 349, 481, 484], "ζ = 1/2": [84, 84, 97, 97, 152, 152, 176, 176, 237, 237, 240, 240, 307, 307, 346, 346, 483, 483]}, "(ζ, ζ, 0)": {"ζ = 0": [0, 0, 0, 51, 118, 152, 197, 218, 238, 238, 255, 257, 286, 324, 334, 358, 475, 487], "ζ = 1/8*": [19, 33, 64, 76, 114, 150, 197, 207, 237, 238, 242, 265, 290, 322, 337, 358, 471, 488], "ζ = 1/4": [36, 60, 90, 103, 128, 145, 169, 188, 237, 239, 241, 282, 296, 316, 343, 358, 461, 482], "ζ = 3/8*": [50, 79, 91, 101, 117, 138, 150, 167, 239, 239, 277, 295, 302, 308, 353, 359, 450, 461], "ζ = 1/2": [55, 55, 86, 86, 135, 135, 151, 151, 240, 240, 300, 300, 305, 305, 359, 359, 444, 444]}, "(0, 0, ζ)": {"ζ = 0": [0, 0, 0, 51, 118, 152, 152, 218, 238, 238, 255, 255, 324, 334, 358, 358, 469, 475], "ζ = 1/8*": [32, 32, 63, 80, 147, 147, 148, 213, 241, 241, 254, 254, 326, 336, 356, 356, 466, 470], "ζ = 1/4*": [66, 66, 90, 138, 138, 156, 200, 205, 220, 220, 272, 272, 327, 340, 351, 351, 456, 457], "ζ = 3/8*": [95, 95, 121, 136, 136, 178, 188, 188, 220, 254, 290, 290, 325, 342, 345, 345, 441, 441], "ζ = 1/2": [106, 106, 149, 149, 151, 151, 162, 162, 260, 260, 298, 298, 332, 332, 341, 341, 433, 433]}}, "density_of_states": {"bin_width_cm-1": 25, "percent_of_modes": [0, 1, 4, 8, 6, 12, 8, 5, 3, 7, 8, 8, 8, 2, 7, 3, 1, 5, 4, 1]}, "mean_frequency_cm-1": 240, "mean_frequency_by_element_cm-1": {"Mn": 200, "F": 260}, "debye_temperature_of_the_mean_frequency_K": 460, "widest_gap_cm-1": 0, "zero_point_energy_meV_per_atom": 44.6, "vibrational_free_energy_meV_per_atom": {"50 K": 44, "100 K": 42, "200 K": 29, "298 K": 6, "600 K": -105, "1000 K": -309}, "vibrational_entropy_J_per_K_mol_atoms": {"50 K": 2.0, "100 K": 7.3, "200 K": 18.1, "298 K": 26.4, "600 K": 42.6, "1000 K": 55.1}, "isochoric_heat_capacity_J_per_K_mol_atoms": {"50 K": 4.5, "100 K": 11.5, "200 K": 19.2, "298 K": 21.9, "600 K": 24.1, "1000 K": 24.6}, "isochoric_specific_heat_at_298_K_J_per_g_K": 0.708, "mean_on_site_force_constant_N_per_m": {"Mn": 162, "F": 91}, "rms_displacement_along_one_axis_at_298_K_Å": {"Mn": 0.095, "F": 0.123}, "rms_displacement_along_one_axis_at_0_K_Å": {"Mn": 0.046, "F": 0.068}, "rms_displacement_by_axis_at_298_K_Å": {"Mn": {"c": 0.083, "perpendicular to c": 0.101}, "F": {"c": 0.104, "perpendicular to c": 0.132}}}, "measured": ["The measured highest Raman-active phonon that isn't an LO mode is 476 cm⁻¹, at room temperature, by Raman scattering, on a single crystal (Porto et al., Physical Review, 1967).", "A measured frequency includes anharmonicity, which a harmonic one leaves out, and a mode that the measurement doesn't see can lie higher.", "Measured: Debye temperature 367 K (rutile, from elastic constants).", "Measured: Debye temperature 393 K (from elastic constants).", "Measured: heat capacity 16.24 cal/(mol K) (298 K).", "Measured: heat capacity 67.99 J/(mol K) (298 K).", "Measured: highest zone-centre phonon 480.5 cm⁻¹ (rutile, antiferromagnetic, 5 K, Raman scattering).", "Measured: standard entropy 93.09 J/(mol K) (rutile, 298 K).", "Measured: standard entropy 93 J/(mol K), or 31 J/(K·mol of atoms) (tetragonal, 298 K).", "Measured: standard entropy 22 cal/(mol K), or 30.7 J/(K·mol of atoms) (298 K)."], "structure": {"cell": {"a": 4.887, "c": 3.319}, "sites": [["Mn", "2a", 0, 0, 0], ["F", "4f", 0.3051, 0.3051, 0]], "relaxed_in": "r²SCAN+U (U = 1.7 eV on Mn)", "starting_structure": "a measured one from the Crystallography Open Database"}, "ground_state": {"method": "r²SCAN+U", "program": "dft", "energy_above_hull_meV_per_atom": 0, "magnetic_order": "antiferromagnetic"}, "notes_on_the_results": {"notes": ["The zone's boundary is listed only where a wave doubles the cell. The softest mode there has 77% of its kinetic energy on Mn and 23% on F, and moves the atoms mostly perpendicular to c. Mn moves furthest.", "The spectrum has no gap wider than 6 cm⁻¹.", "The forces are those of its calculated antiferromagnetic order at 0 K."]}, "run_times": {"this_property": ["r²SCAN+U single point, 17 runs (spin-polarised): from 16 s (6 atoms, 128 k-points) to 62 s (12 atoms, 64 k-points) on 4 vCPUs (Intel Xeon), summing to 11 min.", "r²SCAN+U single point, 16 runs (24 atoms, 32 k-points, spin-polarised): 16 to 71 s each on 16 vCPUs (Intel Xeon), summing to 8.9 min.", "PBEsol+U single point, 2 runs (6 atoms, spin-polarised): 6 s (175 k-points) and 12 s (448 k-points) on 4 vCPUs (Intel Xeon).", "PBEsol+U relaxation (6 atoms, 175 k-points, spin-polarised, 5 steps): 18 s on 4 vCPUs (Intel Xeon).", "PBEsol+U single point with band energies, 2 runs (6 atoms, 448 k-points, spin-polarised): 16 s (bands at 39 k-points) and 22 s (bands at 141 k-points) on 4 vCPUs (Intel Xeon).", "PBEsol+U DFPT permittivity and Born charges with their ground state (6 atoms, 175 k-points, spin-polarised): 2.8 min on 4 vCPUs (Intel Xeon).", "phonopy, phonon spectrum and thermal properties from given force constants (6 atoms): 2 s on 4 vCPUs (AMD EPYC).", "phonopy, phonon density of states from given force constants (6 atoms): 2 s on 4 vCPUs (AMD EPYC).", "phonopy, phonon dispersion from given force constants (6 atoms): 2 s on 4 vCPUs (AMD EPYC).", "Together these used 3.4 vCPU-hours."]}}